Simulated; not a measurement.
{"formula": "Ca2MnO3", "space_group": "I4/mmm", "property": "relaxed structure and formation energy", "method": {"name": "r²SCAN+U (U = 1.7 eV on Mn)", "program": "dft", "known_error": "On oxides and halides with a U in our tests, it missed measured formation enthalpies by 0.03 eV per atom and volumes by 1% on average. Its competing phases and elements may have used any of our builds. Put on one zero, their energies agreed within 0.13 meV per atom in nine of ten, but about one magnetic run in fifty ended in another state."}, "notes": ["A learned potential took the relaxation's first steps, and DFT finished it. No distortion of lower symmetry was looked for, except any that an order of spins or orbitals brings, so the crystal may be unstable against one.", "The hull is built from a list of measured and predicted phases of these elements, in the same method. Most of those were relaxed by a learned potential and then loosely by DFT, which in a few left the potential's cell as it was.", "The energies of the metals with a U, and of O₂, F₂ and Cl₂, each have a shift that is fitted to measured formation enthalpies.", "A label such as O1 counts that element's sites, in the structure's order.", "The formation energy is relative to fcc Ca, Mn's fitted energy and O₂'s fitted energy.", "The relaxed crystal is itself among the listed phases, one from the Materials Project.", "Its gap is called direct or indirect in the zone of the magnetic cell, which is twice as large as the crystal's primitive cell and folds its bands.", "In our tests on oxides of divalent Mn or Ni, the gap in r²SCAN with a U was mostly too narrow, by up to 1.8 eV.", "r²SCAN+U can choose the wrong magnetic order, or give one to a crystal that really has none."], "values": {"formation_energy_eV_per_atom": -2.825, "energy_above_hull_meV_per_atom": 27, "band_gap_eV": 3.12, "gap_is_direct": false, "least_direct_gap_eV": 3.61, "density_g_per_cm3": 3.94, "volume_Å3_per_atom": 12.85, "magnetic_order": "antiferromagnetic", "kind_of_order_is_decided_in_this_method": true, "net_moment_μB_per_formula_unit": 0.0, "dimensions_of_bonding": 3, "is_polar": false, "nearest_neighbours_Å": {"Mn–O": 2.24, "Ca–O": 2.26}, "neighbours": {"Ca": "6 O (1 at 2.26, 4 at 2.35 and 1 at 2.46 Å) [CaO₆ octahedron]", "Mn": "6 O (2 at 2.24 and 4 at 2.35 Å) [MnO₆ octahedron]", "O1": "2 Ca at 2.26 Å and 4 Mn at 2.35 Å", "O2": "1 Mn at 2.24 Å and 5 Ca (4 at 2.35 and 1 at 2.46 Å)"}, "shortest_distances_of_other_pairs_Å": {"Ca–Mn": 3.26, "Ca–Ca": 3.33, "Mn–Mn": 3.33}, "lowest_mixture_of_other_formulas": [{"formula": "CaO", "space_group": "Fm-3m", "share_of_atoms": 0.667, "formation_energy_eV_per_atom": -3.293, "structure_is_from": "the Materials Project"}, {"formula": "MnO", "space_group": "Fm-3m", "share_of_atoms": 0.333, "formation_energy_eV_per_atom": -1.97, "structure_is_from": "the Materials Project"}], "energy_above_that_mixture_meV_per_atom": 27}, "structure": {"cell": {"a": 3.329, "c": 13.907}, "sites": [["Ca", "4e", 0, 0, 0.3374], ["Mn", "2a", 0, 0, 0], ["O", "2b", 0, 0, 0.5], ["O", "4e", 0, 0, 0.1608]], "relaxed_in": "r²SCAN+U (U = 1.7 eV on Mn)", "before_relaxation": {"source": "a calculated one from the Materials Project", "space_group": "I4/mmm", "cell": {"a": 3.361, "c": 14.075}, "sites": [["Ca", "4e", 0, 0, 0.3374], ["Mn", "2a", 0, 0, 0], ["O", "2b", 0, 0, 0.5], ["O", "4e", 0, 0, 0.1613]]}}, "notes_on_the_results": {"notes": ["Through its 6 O, Ca shares edges with 8 Ca and 4 Mn, and corners with 5 Ca (Ca–O–Ca 179 to 180°) and 1 Mn. Through its 6 O, Mn shares edges with 8 Ca and 4 Mn, and corners with 2 Ca and 4 Mn (Mn–O–Mn 180°).", "Learned potentials relaxed some other structures of this formula and put them higher, and DFT didn't calculate them. The nearest is in space group C2/c, and is estimated to lie about 85 meV per atom higher.", "Occupations of the d shells' natural orbitals, out of 1 for each spin, with U = 1.7 eV on Mn: Mn, majority 1.00 × 3, 0.99 × 2 and minority 0.10, 0.08, 0.03 × 3."]}, "run_times": {"relaxation_and_ground_state": ["The learned potential PET-OMat, first guess at the structure, which DFT may not use (6 atoms): 6 s on 4 vCPUs (AMD EPYC).", "r²SCAN+U single point, 10 runs (spin-polarised): from 5 s (6 atoms, 147 k-points) to 10 s (6 atoms, 576 k-points) on 4 vCPUs (AMD EPYC), summing to 70 s.", "r²SCAN+U single point, 2 runs (spin-polarised): 8 s (12 atoms, 288 k-points) and 9 s (24 atoms, 72 k-points, light settings) on 16 vCPUs (AMD EPYC).", "r²SCAN+U relaxation (6 atoms, 147 k-points, spin-polarised, 4 steps): 8 s on 4 vCPUs (AMD EPYC).", "r²SCAN+U relaxation (12 atoms, 288 k-points, spin-polarised, 4 steps): 30 s on 16 vCPUs (AMD EPYC).", "r²SCAN+U single point with band energies, 2 runs (12 atoms, 288 k-points, spin-polarised): 15 s (bands at 21 k-points) and 19 s (bands at 146 k-points) on 16 vCPUs (AMD EPYC).", "Together these used 27 vCPU-minutes."]}}